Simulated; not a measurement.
{"formula": "Ca2Ni2Si", "space_group": "Fdd2", "property": "plasma frequency and Fermi velocity", "method": {"name": "r²SCAN", "program": "The DFT code and BoltzTraP2 26.3.1", "known_error": "In our tests on 28 metals, its plasma frequencies missed the measured ones by 13% in the median and were mostly too high, most of all in the magnets Fe and FeSn, at 1.7 and 2.6 times the measured."}, "notes": ["BoltzTraP2 interpolated the bands from 1337 irreducible k-points. The sums over the Fermi surface are at 300 K, without spin–orbit coupling. The plasma frequency is Drude's, unscreened. All electrons are taken to have one mean free path λ, which isn't calculated. Correlations that make electrons heavier are left out."], "values": {"plasma_frequency_eV": 2.2, "rms_fermi_velocity_1e5_m_per_s": 2.97, "resistivity_times_mean_free_path_1e-16_ohm_m2": 33.4, "lowest_plasma_frequency_eV": 1.4, "highest_plasma_frequency_eV": 2.89, "resistivity_times_mean_free_path_along_best_axis_1e-16_ohm_m2": 21.4, "resistivity_times_mean_free_path_along_worst_axis_1e-16_ohm_m2": 67.3}, "structure": {"cell": {"a": 9.281, "b": 14.508, "c": 5.521}, "sites": [["Ca", "16b", 0.0827, 0.202, 0], ["Ni", "16b", 0.0944, 0.1278, 0.4909], ["Si", "8a", 0, 0, 0.2862]], "relaxed_in": "r²SCAN", "starting_structure": "a calculated one, made by putting other elements into a structure from the Materials Project or the Crystallography Open Database and relaxing it with the learned potential PET-OMat"}, "ground_state": {"method": "r²SCAN", "program": "dft", "energy_above_hull_meV_per_atom": 12, "magnetic_order": "none"}, "notes_on_the_results": {"notes": ["The plasma frequency is 2.89 eV along b, 2.05 along a and 1.40 along c, with a root mean square of 2.20. On their own k-mesh, these sums have 0.39 states per eV and atom at the Fermi level.", "The resistivity times λ is 21.4 × 10⁻¹⁶ Ω m² along b, 35.4 along a and 67.3 along c, with a harmonic mean of 33.4."]}, "run_times": {"this_property": ["r²SCAN single point with band energies, 7 runs (10 atoms, 240 k-points): from 14 s (bands at 88 k-points) to 49 s (bands at 1,337 k-points) on 16 vCPUs (AMD EPYC), summing to 3.4 min.", "BoltzTraP2, band interpolation and Boltzmann transport, 4 runs (10 atoms, 4 bands): from 2 s (88 irreducible k-points) to 9 s (1,337 irreducible k-points) on 4 vCPUs (Intel Xeon), summing to 16 s.", "Together these used 55 vCPU-minutes."]}}